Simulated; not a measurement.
{"capacitor": "A film of polar (Pca2₁) Hf₀.₅Zr₀.₅O₂ (001), 8 cation planes thick, at the polar bulk's lattice, between W(110) electrodes, with Ta in place of the metal of the electrode's first plane at the top face", "model": "It's a periodic stack at 0 K, which starts as one domain with abrupt, coherent interfaces, though the search may move their outermost anions. One slab of the electrode joins the film's top to the next image's bottom, which shorts the capacitor. The cell's area is 79.2 Å², each plane has 6 of the film's cations, and the electrodes are strained onto it. The alloy is one ordered arrangement, with the same composition in every layer, so its gap can differ from a random alloy's. Unless a change is named, the film starts stoichiometric, with each face ending in half of a plane of O, one for each outermost cation. Polarisation is counted from the cubic fluorite's, with every O kept between its two planes of cations.", "method": "Plane-wave PAW DFT in VASP 6.6.1 at 520 eV, with 2 irreducible k-points, Gaussian smearing of 0.15 eV and no spin. For each face the learned potential PET-MAD proposed structures, from a basin-hopping search of the registry and the outermost atoms' places, at one orientation of the electrode. Where it found several low ones, they were ranked by three DFT steps each, in a film of 6 cation planes whose middle was held as in the bulk. The whole stack's atoms and its third cell vector were then relaxed in r²SCAN+rVV10, with PET-MAD proposing the steps. Every other method is a single point on that structure. A barrier is the distance from the Fermi level to the film's band edge, extrapolated to its outermost cations along the straight line of the electrostatic potential at its middle's atoms, whose slope is the field. In a polar (001) fluorite that line is fitted with a tail from each face, which falls to 31% a plane, so its field is the one that the middle would have without the faces' distortions. r²SCAN+rVV10's edges are those of a crystal that repeats the film's middle, on a Γ-centred mesh and without spin–orbit coupling. Each other method's edges are those, moved by its difference from r²SCAN+rVV10 in the bulk. r²SCAN+rVV10, PBEsol, LDA and RPBE, whose gaps are too small, are each self-consistent in the whole stack, as is TASK, whose gap is wider. The values with HSE06's edges keep r²SCAN+rVV10's potential and Fermi level in the stack. The polarisation is the Berry phase of the crystal that repeats the middle, and the displacement field adds the electrons' response to the film's field, by PBEsol's optical permittivity. A layer's offset is null where it lacks a fifth or more of the bulk's anions. A contact is a pair within 1.2 times the sum of its covalent radii, and isn't a bond where anions lie between two metals.", "known_errors": "These ideal interfaces miss our marks against measured ones, which are rough, oxidised and full of defects. Our 52 barriers with HSE06's edges are a mean of 0.6 eV (28%) off, counting three that we couldn't calculate as wholly wrong, and their changes between electrodes 0.47 eV (94%), with 71% of signs right. In GaN the Fermi level always came out too near the valence band, by up to 1.2 eV. In our own tests, HSE06 in the whole stack differed from its edges alone by a mean of 0.15 eV, and by up to 0.7 (25%). An electrode twice as thick moved two stacks' barriers by up to 0.07 eV (3%), and Quantum ESPRESSO matched VASP's PBEsol barriers to a mean of 0.01 eV (under 1%). The barriers' changes on switching also miss our mark. Eight are a mean of 0.7 eV (130%) from measured ones, which is worse than guessing no change. SrRuO₃'s screening length on BaTiO₃ is 2.1 and 3.4 times two measured ones. An electrode twice as thick moved two stacks' changes by 0.05 eV (14 and 10%). The four built-in voltages that we checked against measurements were a mean of 1.3 V (about 190%) off, and two had the wrong sign. These energies have no measured values to be checked against. Faces of nearly the same energy can have very different barriers, and the search can miss a lower one. Between HfO₂, Hf₀.₅Zr₀.₅O₂ and ZrO₂ on one electrode, beyond the usual shift between those films, 30% of the barriers differed by over 0.25 eV (14% of their mean), and the worst by 2.5 eV, which can reverse the change on switching. So such a difference may come from the face that was found, and not from the film or electrode.", "numerical_checks": {"polarised_upwards": "The relaxation took 7 DFT points, and left a largest force of 0.024 eV/Å. With the faces' tails fitted, r²SCAN+rVV10's voltage across the film, as the top's barrier less the bottom's, is -0.09 V, where a plain line gives -0.19. A single point with spin ended with no moment over 0.05 µB. A finer k-mesh moves PBEsol's barriers by up to 0.035 eV (0.9% of its gap), and the voltage across the film from -0.051 to -0.070 V (by 37%).", "polarised_downwards": "The relaxation took 8 DFT points, and left a largest force of 0.027 eV/Å. With the faces' tails fitted, r²SCAN+rVV10's voltage across the film, as the top's barrier less the bottom's, is -0.66 V, where a plain line gives -0.46. A single point with spin ended with no moment over 0.05 µB. A finer k-mesh moves PBEsol's barriers by up to 0.017 eV (0.4% of its gap), and the voltage across the film from -0.597 to -0.603 V (by 1%)."}, "the_film's_bulk": {"lattice": "stress-free", "atoms_in_its_cell": 12, "that_cell's_r²SCAN+rVV10_edges_A": [5.245, 5.035, 5.057], "angles_deg": [90.0, 90.0, 90.0], "gaps_eV": {"r²SCAN+rVV10": 4.59, "PBEsol": 4.03, "LDA": 3.97, "RPBE": 4.14, "TASK": 5.33, "HSE06": 5.75}, "the_polar_phase's_r²SCAN+rVV10_polarisation_across_the_film_uC_per_cm2": 54.7, "its_PBEsol_optical_permittivity": 5.22}, "the_electrodes": {"crystal": "bcc W", "face": "W(110)", "r²SCAN+rVV10_bulk_a_b_c_A": [3.153, 3.153, 3.153], "principal_strains_to_fit_the_film_percent": [2.1, 0.3], "atomic_planes": 5, "atoms_in_its_first_plane": {"W": 11}}, "on_switching": {"about": "Each polarity has its own lowest interfaces, so these include any change in their bonding or registry, which a real electrode may not follow. The effective screening length is ε₀ times the barrier's change over the displacement field's, and is negative where that bonding outweighs the imperfect screening.", "the_bottom_electrode": {"electron_barrier_with_the_polarisation_pointing_away_less_towards_it_eV": {"r²SCAN+rVV10": -0.54, "PBEsol": -0.49, "LDA": -0.48, "RPBE": -0.48, "TASK": -0.58, "the_methods_agree_in_sign": "yes", "PBEsol_on_a_finer_k-mesh": -0.48}, "r²SCAN+rVV10_effective_screening_length_A": -0.041}, "the_top_electrode": {"electron_barrier_with_the_polarisation_pointing_away_less_towards_it_eV": {"r²SCAN+rVV10": -0.04, "PBEsol": -0.05, "LDA": -0.04, "RPBE": -0.07, "TASK": -0.04, "the_methods_agree_in_sign": "too close to tell", "PBEsol_on_a_finer_k-mesh": -0.06}, "r²SCAN+rVV10_effective_screening_length_A": -0.003}, "built-in_voltage_as_the_top's_electron_barrier_less_the_bottom's_interpolated_to_no_displacement_field_V": {"r²SCAN+rVV10": -0.36, "PBEsol": -0.3, "LDA": -0.3, "RPBE": -0.33, "TASK": -0.41, "the_methods_agree_in_sign": "yes"}, "mean_of_the_two_electron_barriers_upwards_less_downwards_eV": {"r²SCAN+rVV10": -0.25, "PBEsol": -0.22, "LDA": -0.22, "RPBE": -0.2, "TASK": -0.27, "the_methods_agree_in_sign": "yes"}, "energy_polarised_upwards_less_downwards_J_per_m2": {"r²SCAN+rVV10": 0.62, "PBEsol": 0.55, "LDA": 0.55, "RPBE": 0.55, "the_methods_agree_in_sign": "yes", "PBEsol_on_a_finer_k-mesh": 0.56}, "r²SCAN+rVV10_voltage_on_the_top_electrode_that_would_make_both_equally_stable_to_first_order_V": -0.54}, "what_the_change_does": {"about": "These are against the same capacitor with no change. The changed face was searched afresh, so they include any change in its reconstruction or registry, which can outweigh a small change's own effect.", "without_the_change": "It stays polar, with 107% of the bulk's polarisation across its middle.", "polarised_upwards": {"outcome": "It stays polar, with 98% of the bulk's polarisation across its middle.", "shift_of_the_top's_electron_barrier_eV": {"r²SCAN+rVV10": -0.63, "PBEsol": -0.55, "LDA": -0.54, "RPBE": -0.56, "TASK": -0.71, "the_methods_agree_in_sign": "yes"}}, "polarised_downwards": {"outcome": "It stays polar, with 110% of the bulk's polarisation across its middle.", "shift_of_the_top's_electron_barrier_eV": {"r²SCAN+rVV10": -0.19, "PBEsol": -0.16, "LDA": -0.15, "RPBE": -0.17, "TASK": -0.24, "the_methods_agree_in_sign": "yes"}}}, "polarised_upwards": {"outcome": "It stays polar, with 98% of the bulk's polarisation across its middle.", "between_the_outermost_cation_planes_A": 17.64, "barriers_at_the_bottom_and_top_eV": {"HSE06's edges on r²SCAN+rVV10's line-up": {"for_electrons": [1.92, 1.83], "for_holes": [3.84, 3.93]}, "r²SCAN+rVV10": {"for_electrons": [1.5, 1.41], "for_holes": [3.11, 3.2]}, "PBEsol": {"for_electrons": [1.25, 1.2], "for_holes": [2.79, 2.84]}, "LDA": {"for_electrons": [1.21, 1.14], "for_holes": [2.78, 2.85]}, "RPBE": {"for_electrons": [1.34, 1.26], "for_holes": [2.81, 2.89]}, "TASK": {"for_electrons": [1.81, 1.69], "for_holes": [3.53, 3.65]}, "PBEsol_on_a_finer_k-mesh": {"for_electrons": [1.28, 1.21], "for_holes": [2.76, 2.83]}}, "upward_field_in_the_film_MV_per_cm": {"r²SCAN+rVV10": -0.5, "PBEsol": -0.3, "LDA": -0.4, "RPBE": -0.4, "TASK": -0.7}, "r²SCAN+rVV10_in_the_middle": {"upward_polarisation_of_its_structure_at_no_field_uC_per_cm2": 53.5, "upward_displacement_field_uC_per_cm2": 53.3, "strain_across_the_film_percent": -0.1}, "r²SCAN+rVV10_cation_planes_from_the_bottom": {"height_A": [0.0, 2.5, 5.04, 7.57, 10.1, 12.62, 15.14, 17.64], "cations'_offset_above_their_layer's_anions_A": [null, 0.27, 0.28, 0.28, 0.29, 0.29, 0.29, null], "that_offset_in_the_bulk_A": [0.29, 0.29, 0.29, 0.29, 0.29, 0.29, 0.29, 0.29], "states_at_the_Fermi_level_per_eV_and_cation": [0.11, 0.0071, 0.00039, 3.3e-05, 8.7e-05, 0.0013, 0.017, 0.28], "cations'_mean_Bader_charge_e": [2.44, 2.67, 2.67, 2.67, 2.67, 2.67, 2.66, 2.18]}, "r²SCAN+rVV10_interfaces": {"bottom": {"outermost_cations_to_the_electrode's_first_plane_A": 2.79, "that_plane's_buckling_A": 0.25, "outermost_non-metals'_heights_beyond_those_cations_A": {"O": [1.12, 1.19, 1.21, 1.36, 1.36, 1.47]}, "contacts_from_the_film_to_the_electrode": [{"pair": "O–W", "per_nm2": 18.9, "shortest_and_mean_A": [2.07, 2.18]}, {"pair": "Zr–W", "per_nm2": 13.9, "shortest_and_mean_A": [2.93, 3.4]}, {"pair": "Hf–W", "per_nm2": 15.1, "shortest_and_mean_A": [2.94, 3.51]}], "Bader_charge_of_the_electrode's_nearer_half_e_per_nm2": 3.12, "outermost_non-metals'_mean_Bader_charges_e": {"O": -1.26}, "search": "PET-MAD relaxed 192 structures, and DFT tried 4. In J/m² over the chosen one they had 0.00, 0.04, 0.20, 0.16 in r²SCAN+rVV10, roughly, and 0.00, 0.04, 0.13, 0.14 on PET-MAD."}, "top": {"outermost_cations_to_the_electrode's_first_plane_A": 2.64, "that_plane's_buckling_A": 0.43, "outermost_non-metals'_heights_beyond_those_cations_A": {"O": [0.33, 0.39, 0.52, 0.82, 1.02, 1.25]}, "contacts_from_the_film_to_the_electrode": [{"pair": "O–Ta", "per_nm2": 12.6, "shortest_and_mean_A": [2.04, 2.21]}, {"pair": "Hf–Ta", "per_nm2": 17.7, "shortest_and_mean_A": [2.9, 3.49]}, {"pair": "Zr–Ta", "per_nm2": 16.4, "shortest_and_mean_A": [2.92, 3.38]}], "Bader_charge_of_the_electrode's_nearer_half_e_per_nm2": 1.72, "outermost_non-metals'_mean_Bader_charges_e": {"O": -1.33}, "search": "PET-MAD relaxed 192 structures, and DFT tried 4. In J/m² over the chosen one they had 0.00, 0.04, 0.05, 0.04 in r²SCAN+rVV10, roughly, and 0.00, 0.01, 0.02, 0.03 on PET-MAD."}}, "r²SCAN+rVV10_structure": {"formula": "O96Hf24Zr24Ta11W44", "cell_A": [[5.245, 0.0, 0.0], [0.005, 15.105, 0.0], [0.524, 3.196, 31.962]], "only_these_atoms_are_printed": "those from 0.7 Å inside the outermost cations' planes to 3.7 Å outside", "atoms_x_y_z_A": "W 3.42 3.08 -2.92; W 0.65 4.58 -2.90; W 2.12 11.36 -2.89; W 3.89 0.51 -2.84; W 4.95 10.06 -2.83; W 2.47 8.52 -2.74; W 0.98 1.79 -2.73; W 1.53 14.27 -2.73; W 2.99 5.83 -2.71; W 0.04 7.14 -2.69; W 4.41 12.69 -2.68; O 1.37 9.99 -1.47; O 4.19 8.74 -1.36; O 3.36 14.22 -1.36; O 0.68 3.36 -1.21; O 3.29 4.25 -1.19; O 0.58 13.39 -1.12; Zr 2.41 2.62 -0.04; Hf 5.04 4.93 -0.04; Zr 2.43 12.68 -0.04; Hf 5.07 15.07 -0.01; Zr 2.54 7.55 0.03; Hf 5.11 10.04 0.10; O 0.77 6.62 0.64; O 3.40 11.02 0.69; Hf 0.26 12.69 17.55; Hf 0.12 2.65 17.62; Zr 2.76 0.08 17.63; Hf 0.10 7.71 17.65; Zr 2.71 9.93 17.66; Zr 2.76 4.80 17.71; O 2.07 2.01 17.96; O 4.68 0.80 18.03; O 4.11 6.22 18.16; O 1.88 11.62 18.46; O 1.47 6.37 18.66; O 1.21 14.09 18.89; Ta 2.10 2.26 20.05; Ta 4.81 0.86 20.12; Ta 0.67 10.51 20.12; Ta 4.01 6.37 20.20; Ta 3.05 11.82 20.24; Ta 1.26 7.78 20.31; Ta 1.53 5.01 20.35; Ta 3.63 9.11 20.35; Ta 4.45 3.59 20.36; Ta 0.07 13.25 20.47; Ta 2.51 14.57 20.49"}}, "polarised_downwards": {"outcome": "It stays polar, with 110% of the bulk's polarisation across its middle.", "between_the_outermost_cation_planes_A": 17.59, "barriers_at_the_bottom_and_top_eV": {"HSE06's edges on r²SCAN+rVV10's line-up": {"for_electrons": [2.46, 1.79], "for_holes": [3.33, 3.99]}, "r²SCAN+rVV10": {"for_electrons": [2.04, 1.37], "for_holes": [2.59, 3.25]}, "PBEsol": {"for_electrons": [1.74, 1.14], "for_holes": [2.32, 2.91]}, "LDA": {"for_electrons": [1.68, 1.1], "for_holes": [2.33, 2.91]}, "RPBE": {"for_electrons": [1.82, 1.2], "for_holes": [2.35, 2.97]}, "TASK": {"for_electrons": [2.39, 1.65], "for_holes": [2.96, 3.71]}, "PBEsol_on_a_finer_k-mesh": {"for_electrons": [1.76, 1.15], "for_holes": [2.3, 2.9]}}, "upward_field_in_the_film_MV_per_cm": {"r²SCAN+rVV10": -3.8, "PBEsol": -3.4, "LDA": -3.3, "RPBE": -3.5, "TASK": -4.2}, "r²SCAN+rVV10_in_the_middle": {"upward_polarisation_of_its_structure_at_no_field_uC_per_cm2": -60.4, "upward_displacement_field_uC_per_cm2": -62.1, "strain_across_the_film_percent": -0.3}, "r²SCAN+rVV10_cation_planes_from_the_bottom": {"height_A": [0.0, 2.49, 5.0, 7.51, 10.04, 12.56, 15.09, 17.59], "cations'_offset_above_their_layer's_anions_A": [null, -0.32, -0.32, -0.32, -0.32, -0.31, -0.3, null], "that_offset_in_the_bulk_A": [-0.29, -0.29, -0.29, -0.29, -0.29, -0.29, -0.29, -0.29], "states_at_the_Fermi_level_per_eV_and_cation": [0.2, 0.0078, 0.00056, 4.9e-05, 3.4e-05, 0.00041, 0.0071, 0.12], "cations'_mean_Bader_charge_e": [2.28, 2.66, 2.67, 2.67, 2.67, 2.67, 2.67, 2.38]}, "r²SCAN+rVV10_interfaces": {"bottom": {"outermost_cations_to_the_electrode's_first_plane_A": 2.55, "that_plane's_buckling_A": 0.33, "outermost_non-metals'_heights_beyond_those_cations_A": {"O": [0.3, 0.34, 0.42, 0.45, 0.51, 0.89]}, "contacts_from_the_film_to_the_electrode": [{"pair": "O–W", "per_nm2": 8.8, "shortest_and_mean_A": [2.03, 2.1]}, {"pair": "Zr–W", "per_nm2": 15.1, "shortest_and_mean_A": [2.81, 3.25]}, {"pair": "Hf–W", "per_nm2": 15.1, "shortest_and_mean_A": [2.84, 3.29]}], "Bader_charge_of_the_electrode's_nearer_half_e_per_nm2": -0.17, "outermost_non-metals'_mean_Bader_charges_e": {"O": -1.26}, "search": "PET-MAD relaxed 192 structures, and DFT tried 4. In J/m² over the chosen one they had 0.00, 0.08, 0.11, 0.12 in r²SCAN+rVV10, roughly, and 0.00, 0.07, 0.09, 0.11 on PET-MAD."}, "top": {"outermost_cations_to_the_electrode's_first_plane_A": 2.88, "that_plane's_buckling_A": 0.23, "outermost_non-metals'_heights_beyond_those_cations_A": {"O": [1.25, 1.29, 1.38, 1.39, 1.51, 1.54]}, "contacts_from_the_film_to_the_electrode": [{"pair": "O–Ta", "per_nm2": 20.2, "shortest_and_mean_A": [2.06, 2.2]}, {"pair": "Hf–Ta", "per_nm2": 16.4, "shortest_and_mean_A": [3.05, 3.62]}, {"pair": "Zr–Ta", "per_nm2": 13.9, "shortest_and_mean_A": [3.08, 3.49]}], "Bader_charge_of_the_electrode's_nearer_half_e_per_nm2": 4.7, "outermost_non-metals'_mean_Bader_charges_e": {"O": -1.35}, "search": "PET-MAD relaxed 192 structures, and DFT tried 4. In J/m² over the chosen one they had 0.01, 0.00, 0.11, 0.15 in r²SCAN+rVV10, roughly, and -0.03, 0.00, 0.00, 0.04 on PET-MAD."}}, "r²SCAN+rVV10_structure": {"formula": "O96Hf24Zr24W44Ta11", "cell_A": [[5.245, 0.0, 0.0], [0.005, 15.105, 0.0], [-0.342, 3.599, 31.904]], "only_these_atoms_are_printed": "those from 0.7 Å inside the outermost cations' planes to 3.7 Å outside", "atoms_x_y_z_A": "W 4.99 6.92 -2.73; W 2.66 5.58 -2.72; W 1.58 11.08 -2.59; W 1.18 13.81 -2.58; W 0.79 1.45 -2.58; W 3.71 0.09 -2.57; W 3.91 12.43 -2.55; W 2.04 8.28 -2.47; W 4.51 9.73 -2.42; W 0.35 4.27 -2.41; W 3.12 2.79 -2.40; O 3.77 13.83 -0.89; O 1.14 13.92 -0.51; O 1.91 8.29 -0.45; O 4.48 9.41 -0.42; O 0.51 4.27 -0.34; O 3.12 3.01 -0.30; Zr 2.42 0.26 -0.08; Zr 2.55 10.16 0.00; Hf 5.14 12.47 0.01; Hf 5.08 2.40 0.01; Zr 2.49 4.95 0.02; Hf 5.23 7.58 0.04; O 1.87 14.15 16.92; O 4.49 8.48 16.97; Hf 0.13 5.10 17.50; Zr 2.70 7.54 17.55; Hf 0.22 0.01 17.60; Zr 2.85 12.47 17.62; Zr 2.75 2.48 17.62; Hf 0.21 10.17 17.64; O 2.02 10.86 18.83; O 4.58 11.71 18.88; O 1.18 6.35 18.97; O 1.78 0.97 18.98; O 4.32 2.29 19.09; O 4.00 5.11 19.12; Ta 5.20 7.92 20.36; Ta 2.31 9.28 20.38; Ta 0.83 2.35 20.39; Ta 4.19 13.28 20.44; Ta 2.82 6.49 20.44; Ta 3.66 0.89 20.48; Ta 1.30 14.66 20.51; Ta 3.27 3.69 20.51; Ta 1.76 11.98 20.54; Ta 0.43 5.11 20.54; Ta 4.66 10.56 20.60"}}, "run_times": ["r²SCAN+rVV10 relaxation of the film's bulk crystal in VASP (12 atoms): 974 s on 32 vCPUs (AMD EPYC).", "r²SCAN+rVV10, PBEsol, LDA, RPBE, TASK band edges of the film's bulk crystal in VASP (12 atoms): 110 s on 32 vCPUs (AMD EPYC).", "HSE06 band edges of the film's bulk crystal in VASP (12 atoms): 2,856 s on 32 vCPUs (AMD EPYC).", "r²SCAN+rVV10 Berry phases and PBEsol optical permittivity of the film's bulk crystal in VASP (12 atoms): 1,084 s on 32 vCPUs (AMD EPYC).", "r²SCAN+rVV10 relaxation of an electrode's bulk crystal in VASP (2 atoms): 181 s on 16 vCPUs (AMD EPYC).", "search for an interface's structure with the learned potential PET-MAD, 4 runs (127 atoms): 578 to 736 s each on 32 vCPUs (Intel Xeon).", "first relaxation of a capacitor with the learned potential PET-MAD, 18 runs (163 to 199 atoms): 13 to 67 s each on 8 vCPUs (AMD EPYC, Intel Xeon).", "r²SCAN+rVV10 relaxation of a capacitor in VASP, with steps from PET-MAD, 18 runs (163 to 199 atoms): 1,349 to 6,243 s each on 32 vCPUs (AMD EPYC, Intel Xeon).", "r²SCAN+rVV10 single point of a capacitor in VASP, with Bader charges by critic2, 3 runs (199 atoms): 1,247 to 2,313 s each on 32 vCPUs (AMD EPYC).", "PBEsol, LDA, RPBE single points of a capacitor in VASP, 3 runs (199 atoms): 1,621 to 2,158 s each on 32 vCPUs (AMD EPYC, Intel Xeon).", "PBEsol single point of a capacitor in VASP, 3 runs (199 atoms): 1,454 to 2,415 s each on 32 vCPUs (AMD EPYC, Intel Xeon).", "r²SCAN+rVV10 single point of a capacitor with spin in VASP, 3 runs (199 atoms): 2,469 to 3,703 s each on 32 vCPUs (AMD EPYC).", "TASK single point of a capacitor in VASP, 3 runs (199 atoms): 1,423 to 2,053 s each on 32 vCPUs (AMD EPYC).", "r²SCAN+rVV10 band edges and Berry phase of a crystal that repeats the film's middle in VASP, 3 runs (12 atoms): 81 to 103 s each on 32 vCPUs (AMD EPYC).", "tighter r²SCAN+rVV10 single point of a capacitor with spin in VASP (199 atoms): 4,264 s on 32 vCPUs (AMD EPYC)."]}